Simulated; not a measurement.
{"formula": "Ni6Cu5As", "space_group": "Immm", "property": "orbital make-up of the electronic states", "method": {"name": "r²SCAN, with Löwdin's projections of the states", "program": "our DFT code", "known_error": "In our tests on 61 crystals, our DFT code and VASP agreed within 0.05 eV on a centre and 1 point on a share nine times in ten, but another choice of orbitals often changes a share by 10 to 60% of itself, and typically moves a centre by 0.1 eV, or by 0.3 for an early metal's d and 0.7 for a metal's p."}, "notes": ["Our DFT code projects the states on free atoms' orbitals, made orthogonal by Löwdin's method, and our own script averages over energy, so counts and shares are approximate.", "A shell's centre is the mean energy of the middle 80% of its filled states, over all its element's atoms, and its marks are the means around their 10% and 90% points. Its count includes its share of the bonds, so a formally empty shell has one too.", "Energies are from the Fermi level, and states are counted down to −12 eV, or −17 for As 4s and As 4p. A shell may have gaps between its marks, so its centre is a mean and needn't be a level. Weight in a distant band can pull a mark far out, and the centre too.", "Densities of states are of both spins, and are converged to about 5%, except beside narrow peaks and in dips. Those at the Fermi level are averaged over about 0.1 eV, so beside a steep edge they take in its tail.", "The rest of the states lies in shells that aren't named, such as most elements' outer s, or in no orbital, as between the atoms. Most metals' empty p shells aren't projected on, so their neighbours' counts and shares take in part of that weight."], "structure": {"cell": {"a": 3.747, "b": 6.424, "c": 11.066}, "sites": [["Ni", "4g", 0, 0.2714, 0], ["Ni", "8l", 0, 0.238, 0.3369], ["Cu", "2b", 0, 0.5, 0.5], ["Cu", "4i", 0, 0, 0.1589], ["Cu", "4j", 0.5, 0, 0.3152], ["As", "2c", 0.5, 0.5, 0]], "relaxed_in": "r²SCAN", "starting_structure": "a calculated one from the Alexandria database"}, "values": {"filled_shells": {"Ni 3d": {"electrons_per_atom": 8.9, "centre_eV": -1.67, "lower_mark_eV": -3.8, "upper_mark_eV": -0.5}, "Cu 3d": {"electrons_per_atom": 9.7, "centre_eV": -2.85, "lower_mark_eV": -4.2, "upper_mark_eV": -1.1}, "As 4s": {"electrons_per_atom": 1.6, "centre_eV": -12.73, "lower_mark_eV": -13.7, "upper_mark_eV": -5.1}, "As 4p": {"electrons_per_atom": 3.8, "centre_eV": -5.72, "lower_mark_eV": -7.7, "upper_mark_eV": -2.3}}, "states_at_the_fermi_level_per_eV_per_atom": 0.44, "mean_states_per_eV_per_atom_in_ranges_from_the_fermi_level": {"−1.5 to 0 eV": 2.01, "−0.3 to 0 eV": 0.63, "0 to 0.3 eV": 0.4, "0 to 1.5 eV": 0.37}, "shares_at_the_fermi_level_percent": {"Ni 3d": 62, "Cu 3d": 15, "As 4p": 5, "As 4s": 1, "the rest": 17}, "states_at_the_fermi_level_per_eV_per_atom_of_its_element": {"Ni 3d": 0.55, "Cu 3d": 0.16, "As 4s": 0.052, "As 4p": 0.25}}, "ground_state": {"method": "r²SCAN", "program": "our DFT code", "energy_above_hull_meV_per_atom": 43, "magnetic_order": "none"}, "notes_on_the_results": {"notes": ["Within 1.5 eV of the Fermi level the density of states, per eV and atom and averaged over about 0.1 eV, is highest (2.91) at −0.85 eV. Within 1.5 eV of the Fermi level it is lowest (0.29) at +1.25 eV."]}, "run_times": {"this_property": ["Our DFT code, r²SCAN single point with density of states (12 atoms, 10×10×10 k-mesh, 19×19×19 k-mesh for the density of states): 2.4 min on 16 vCPUs (Intel Xeon)."]}}